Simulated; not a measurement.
{"formula": "Rh3Ga5", "space_group": "P-1", "property": "Bader charges", "method": {"name": "r²SCAN, with Bader's analysis of the density", "program": "our DFT code", "known_error": "In our tests on over 100 crystals, our DFT code's and VASP's mean charges of an element differed by 0.01 e in the median, and by about 0.3 e at most, in perchlorates, where our DFT code's match a calculation with all the electrons."}, "notes": ["Sites are numbered by element in the order of the structure's list, and are given only where an element's atoms differ by 0.05 e or more.", "A Bader charge is not an oxidation state: in a salt it's usually smaller, and in an alloy it also counts how the atoms share the space.", "Our own script averages the atoms' charges, and gives any maximum of the density on a bond between two like atoms of a non-metal or metalloid to those atoms.", "Electrons between the atoms, as in an electride, count as an atom's unless the density has a maximum there."], "caution": "The crystal's structure or ground state is in some doubt; see the notes after the results.", "structure": {"cell": {"a": 4.967, "b": 6.655, "c": 7.898, "alpha": 100.95, "beta": 104.69, "gamma": 101.42}, "sites": [["Rh", "2i", 0.0452, 0.3042, 0.4224], ["Rh", "2i", 0.1355, 0.3271, 0.0499], ["Rh", "2i", 0.3486, 0.0136, 0.2244], ["Ga", "2i", 0.0503, 0.6402, 0.2727], ["Ga", "2i", 0.1809, 0.9737, 0.8726], ["Ga", "2i", 0.273, 0.0392, 0.5355], ["Ga", "2i", 0.4149, 0.6781, 0.0478], ["Ga", "2i", 0.4595, 0.5948, 0.6524]], "relaxed_in": "r²SCAN", "starting_structure": "a calculated one from the Materials Project"}, "values": {"mean_charges_e": {"Rh": -0.8, "Ga": 0.48}, "charges_of_unlike_sites_e": {"Rh1": -0.76, "Rh2": -0.84, "Rh3": -0.8}, "mean_basin_volumes_Å3": {"Rh": 17.6, "Ga": 13.4}}, "ground_state": {"method": "r²SCAN", "program": "our DFT code", "energy_above_hull_meV_per_atom": 0, "magnetic_order": "none"}, "notes_on_the_results": {"notes": ["The remaining notes are on the crystal's structure and ground state.", "Learned potentials relaxed some other structures of this formula and put them higher, and DFT didn't calculate them, so one may still be lower."]}, "run_times": {"this_property": ["Our DFT code, r²SCAN single point with Bader charges (16 atoms, 420 k-points): 51 s on 16 vCPUs (AMD EPYC)."]}}